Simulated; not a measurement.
{"formula": "VO2", "space_group": "C2/m", "property": "a calculation that gave no result", "of": {"calculation": "a search for hops in a learned potential", "settings": {"ion": "O", "by": "vacancy"}}, "method": {"name": "a search for hops in a learned potential, for the crystal as relaxed in r²SCAN+U (U = 1 eV on V)", "program": "UPET 0.3.1, and the DFT code"}, "notes": ["The remaining notes are on the crystal's structure and ground state.", "A real form can lie above another if it is made at high pressure or temperature. DFT can also misrank two forms, as r²SCAN puts rutile above anatase, and hcp Co above bcc.", "r²SCAN+U can choose the wrong magnetic order, or give one to a crystal that really has none.", "A U can give moments to a compound with one d electron that really has none, as it does the metal SrVO₃, and VO₂, whose ions really pair."], "caution": "The crystal's structure or ground state is in some doubt; see the notes after the results.", "structure": {"cell": {"a": 12.042, "b": 3.653, "c": 6.475, "beta": 106.49}, "sites": [["V", "4i", 0.1015, 0, 0.1848], ["V", "4i", 0.1923, 0, 0.7672], ["O", "4i", 0.0604, 0, 0.8724], ["O", "4i", 0.1337, 0, 0.5066], ["O", "4i", 0.2691, 0, 0.1581], ["O", "4i", 0.3623, 0, 0.7895]], "relaxed_in": "r²SCAN+U (U = 1 eV on V)", "starting_structure": "a measured one from the Crystallography Open Database"}, "ground_state": {"method": "r²SCAN+U", "program": "dft", "energy_above_hull_meV_per_atom": 8, "magnetic_order": "ferromagnetic"}, "notes_on_the_results": {"notes": ["No barrier is given for O by vacancies, since the search in the learned potential failed to reach the saddle of a hop that may decide the barrier. So DFT had no sound path to calculate. The search ran in the learned potential PET-OMat, in a supercell of 72 atoms that repeats every 9.3 Å, with the crystal's lattice held. The vacancy and its saddles were then relaxed again in a cell of 288 atoms (15.0 Å), whose energies are given. The vacancy is lowest at O2. It is 0.58 eV higher at O4, 0.62 eV higher at O1 and 0.87 eV higher at O3. Energies are counted from the vacancy's lowest form. The vacancy's lowest hops are one from O2 to O1, of 2.75 Å in the ac plane, with its saddle at 0.76 eV; one from O1 to O1, of 2.49 Å along [1 0 −2], at 1.11 eV; one from O2 to O1, of 2.87 Å along [102], at 1.29 eV; one from O2 to O2, of 3.20 Å along a, at 1.30 eV (1.69 in the smaller cell); one from O2 to O3, of 2.82 Å, at 1.33 eV. Of 25 candidate hops, 16 were followed to a saddle, and 1 of those proved to be several hops in a row. As the potential relaxes them, without DFT, the hops that it followed to a saddle cross the crystal along c at 1.29 eV, which is at best an upper limit. That figure doesn't count as a value. Halfway along, and roughly relaxed by the potential in the smaller cell, one hop whose saddle wasn't reached lies at 0.73 eV. The search broke down there, so that is no result. Its band had its highest image at 3.75 eV when given up, which is no result either. Every barrier, place, length and energy here, but the perfect crystal's, comes from structures that the learned potential relaxed and DFT didn't. Fixed settings of the search for hops, unless a run says otherwise: BFGS relaxes the defect's forms to 0.015 eV/Å or for 150 steps, whichever comes first. A band starts with 5 to 9 images between its ends, and has springs of 1 eV/Å² and the improved tangent. FIRE moves it to 0.3 eV/Å or for 25 steps, and then, with its top image climbing and looser limits for the others, to 0.04 eV/Å or for 80 steps. A band that passes a resting place is split there. A top image that hasn't settled is then moved on its own, by BFGS. A hop is given up if its ends relax to other places, if over 0.12 eV/Å is left on its top image, or if an atom jumps over 2.2 Å between images. In a larger cell BFGS relaxes each form and saddle to 0.01 eV/Å or for 110 steps, with a saddle kept from moving along its band. Any band still running 120 minutes into the search is stopped, and so is any relaxation at 180 minutes. Within one search, any second potential only recalculates the energies, with no atom moved, and its figures aren't given here.", "The remaining notes are on the crystal's structure and ground state.", "The crystal lies 8 meV per atom above another structure of this formula, one from our own calculations in space group P2_1/c.", "The crystal comes out as a metal with its U, which suits insulators: a U favours moments, and an order of charges or orbitals that would open a gap can be missed."]}, "run_times": {"this_calculation": ["The learned potential PET-OMat, relaxations and nudged elastic bands for a vacancy's hops (71 atoms, at least 16 paths, minima and saddles relaxed again with 287 atoms): 31 min on 16 vCPUs (AMD EPYC)."]}}